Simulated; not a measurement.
{"formula": "SrRuO3", "space_group": "C2/m", "property": "surface energy and band edges", "of": {"face": "(0 0 1)", "termination": "Sr, with O at 0.25 Å beneath it as cut"}, "method": {"name": "r²SCAN on a slab, with HSE06 for the band edges that are marked so", "program": "dft", "known_error": "In our tests on ten faces, ionisation energies were on average 0.4 eV off in HSE06 and 0.8 in r²SCAN, and up to 1.1 and 1.7 too low (MgO), and seven faces' affinities 0.3 and 0.4 eV off on average, and up to 0.9 and 1.2; the surface energy is untested."}, "notes": ["The cut breaks 30.8 Sr–O (2.58 to 2.61 Å) bonds per nm², for the two new faces together.", "The slab is bare and stoichiometric. A learned potential (PET-OMat) chose its cut and starting positions, from which r²SCAN relaxed it, with its middle held. A reconstruction may have been missed."], "caution": "The crystal's structure or ground state is in some doubt; see the notes after the results.", "values": {"surface_energy_J_per_m2": 0.98, "ionisation_energy_eV": 4.9, "electron_affinity_eV": 4.09, "ionisation_energy_hse06_eV": 5.89, "electron_affinity_hse06_eV": 4.11, "gap_at_face_eV": 0.81, "tensile_surface_stress_averaged_over_directions_N_per_m": 1.7, "outer_atoms_move_out_from_slab_middle_A": {"Sr": -0.57}}, "structure": {"cell": {"a": 12.265, "b": 3.174, "c": 6.7, "beta": 100.74}, "sites": [["Sr", "4i", 0.0993, 0, 0.3726], ["Ru", "4i", 0.2993, 0, 0.143], ["O", "4i", 0.1404, 0, 0.0014], ["O", "4i", 0.2496, 0, 0.6985], ["O", "4i", 0.433, 0, 0.334]], "relaxed_in": "r²SCAN", "starting_structure": "a calculated one from the Alexandria database", "slab": {"atoms": 30, "thickness_A": 19.7, "surface_cell": {"a": 3.17, "b": 6.33, "gamma": 104.5}}}, "ground_state": {"method": "r²SCAN", "program": "dft", "energy_above_hull_meV_per_atom": 131, "magnetic_order": "none"}, "notes_on_the_results": {"notes": ["The band edges in HSE06 rest on its gap for the crystal, of 1.79 eV. In our tests on eight semiconductors of Ru or Ir, HSE06's gaps were 0.3 eV wider than measured on average, and r²SCAN's were the nearer in six.", "The remaining notes are on the crystal's structure and ground state.", "The crystal lies 131 meV per atom above another structure of this formula, one from the Materials Project in space group Pnma.", "At its size, the gap in r²SCAN is typically 20 to 40% too narrow, by our tests, and can be under half the real one."]}, "run_times": {"this_property": ["The learned potential PET-OMat, first guess at the structure, which DFT may not use (10 atoms): 8 s on 4 vCPUs (AMD EPYC).", "The learned potential PET-OMat, screening and relaxations of candidate slabs, 3 runs (at most 128 atoms): from 47 s (1 face) to 7.2 min (14 faces) on 16 vCPUs (AMD EPYC), summing to 8.9 min.", "r²SCAN relaxation in a fixed cell, 7 runs (cell with vacuum): from 14 s (20 atoms, 28 k-points, 5 steps) to 2.0 min (80 atoms, 25 k-points, 5 steps) on 16 vCPUs (Intel Xeon), summing to 5.1 min.", "r²SCAN single point, 7 runs: from 17 s (30 atoms, 45 k-points, cell with vacuum) to 3.2 min (80 atoms, 49 k-points, cell with vacuum) on 16 vCPUs (Intel Xeon), summing to 7.9 min.", "r²SCAN single point, 5 runs: from 24 s (20 atoms, 18 k-points, cell with vacuum) to 59 s (20 atoms, 45 k-points, cell with vacuum) on 4 vCPUs (Intel Xeon), summing to 3.2 min.", "r²SCAN single point with band energies, 2 runs (45 k-points, cell with vacuum): 29 s (30 atoms, bands at 31 k-points) and 41 s (40 atoms, bands at 28 k-points) on 16 vCPUs (Intel Xeon).", "r²SCAN single point with band energies, 2 runs (10 atoms, bands at 1 k-point): 11 s (162 k-points) and 16 s (144 k-points) on 4 vCPUs (Intel Xeon).", "HSE06 single point with band energies (10 atoms, 144 k-points, bands at 2 k-points): 25 s on 16 vCPUs (Intel Xeon).", "HSE06 single point, 3 runs (cell with vacuum): from 46 s (20 atoms, 18 k-points) to 2.1 min (50 atoms, 9 k-points) on 16 vCPUs (Intel Xeon), summing to 4.4 min.", "Together these used 7.7 vCPU-hours.", "These runs were for 3 cuts of its faces together."]}}